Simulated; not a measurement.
{"material": "amorphous SiO₂/largely crystalline HfO₂ with an oxide layer of 75% Li and 25% Na", "family": "dipole layers between amorphous silica and largely crystalline hafnia", "design": {"dopant": "Li", "codopant": "Na", "share": 25}, "added_cations_1e14_per_cm2": {"Li": 5.44, "Na": 1.81}, "method": "Learned potentials made this structure. NEP89 quenched the two films, and PET-MAD relaxed them, and then, with every mass set to 25 u, melted the middle of the stack at 5000 K, held it at 3200 K for 4.5 ps, cooled it to 1400 K in 9 ps and then to 100 K, and relaxed it. r²SCAN at 500 eV (PAW, Γ point, dipole correction) then relaxed it for up to 12 steps, towards 0.12 eV/Å. Atoms tagged 0 stayed where the potentials put them, and those tagged 2 moved as one body. The undoped stacks' and crystalline oxides' values were calculated beforehand in the DFT code, with the same PAW files. A threshold shift is the vacuum step of a blank, which is the same stack with a layer of HfO₂, less this stack's.", "check_against_measurements": "This method missed its check: for six elements, differences between mean shifts were 0.32 V off, where 0.25 was allowed and predicting no change gives 0.44. That supports a large change's direction, and not its size. The other quantities are unchecked. No measured shift was compared for Li. No measured shift was compared for Na.", "limits": "There is no silicon channel, gate metal or fixed charge, and the layer was put at the interface by hand. The potentials have no explicit long-range electrostatics. PET-MAD's energies favour large dipoles more than r²SCAN's do, so it probably exaggerates differences between layers. The slab's free faces can set its gap. The melt's height is fixed by an assumed volume for each oxide, which the added thickness mostly repeats.", "note": "This is one small glass. Its step scatters from glass to glass by 0.6 to 1.2 V, depending on the layer, so only the mean of many is a prediction. A state's shares are as the DFT code divides it among the atoms, and another division would give other shares.", "zero_of_the_shifts": "The blank only adds HfO₂ to HfO₂, which should shift nothing, yet its vacuum step lies 0.26 ± 0.05 V from that of the stack with no layer, for an unknown cause. So the zero of these shifts is unsure by about that much, and those from the blank were mostly more negative than the measured ones.", "threshold_shift_of_all_cells_V": {"mean": -1.028, "standard_error": 0.078, "cells": 127, "mean_from_the_stack_with_no_layer": -0.762}, "r2SCAN": {"vacuum_step_hafnia_less_silica_eV": 0.009, "slab_gap_eV": 3.791, "highest_filled_state_shares": {"Si": 0.0, "O": 0.95, "Hf": 0.05, "Li": 0.0, "Na": 0.0}, "lowest_empty_state_shares": {"Si": 0.03, "O": 0.48, "Hf": 0.44, "Li": 0.02, "Na": 0.03}, "threshold_shift_V": -1.402, "largest_force_left_eV_per_angstrom": 0.117, "dopants": {"Li": {"effective_coordination_number": 2.9, "oxygen_bond_angstrom": 1.942, "share_of_its_oxygens_on_Si": 0.47, "share_of_its_oxygens_on_Hf": 0.76}, "Na": {"effective_coordination_number": 4.23, "oxygen_bond_angstrom": 2.428, "share_of_its_oxygens_on_Si": 0.3, "share_of_its_oxygens_on_Hf": 0.9}}, "Si_O_Si_bridges": 41, "oxygens_on_one_Si": 14, "O_O_bonds": 0}, "structure_from_the_learned_potentials": {"cell_angstrom": [10.5, 10.5, 27.0], "elements": "Si O O O O O O O O O Si Si O Si O O O O O Si O O Si Si Si O O Si O O O O O Si Si Si Si O O O Si O Si O O Si O Si O O O O O O O Si Si O O Si O Si Si O O Si O O O O O Si Hf Hf O Hf Hf O O O Hf O Hf O O O O O O O O O O O Hf Hf O O O O O O O O O O O Hf O O O Hf O Hf Hf O Hf O O Hf O Hf Hf O O Hf O O Hf O O Hf Hf O Hf O O O Hf O Hf O O Hf Li Li Li Li Na Li O O Li Na O O", "tags": "010010000000111110100001100110100011110101010110101010110010011000011110111212122212222222211122112221121221121212111212122211122111212111121221111111111111", "positions_angstrom": [[1.001, 0.464, 6.08], [10.467, 9.733, 10.427], [0.733, 9.462, 5.453], [10.414, 1.648, 5.738], [4.077, 8.969, 13.952], [9.079, 9.995, 8.417], [3.467, 5.588, 7.292], [7.79, 6.24, 5.092], [2.524, 7.428, 5.467], [0.857, 7.606, 7.405], [3.625, 1.691, 6.543], [9.263, 5.832, 5.674], [8.539, 0.681, 11.722], [3.846, 7.514, 13.237], [5.988, 1.078, 11.751], [9.365, 4.229, 13.995], [7.303, 5.934, 13.535], [1.061, 4.887, 7.641], [9.19, 8.896, 12.688], [0.24, 6.236, 8.034], [2.949, 3.075, 7.03], [9.174, 3.035, 7.771], [0.988, 7.881, 5.802], [8.875, 5.621, 13.319], [0.611, 2.516, 11.032], [4.939, 6.402, 5.144], [7.831, 2.153, 5.714], [9.043, 9.701, 11.26], [10.453, 6.356, 9.606], [4.55, 7.909, 7.224], [4.56, 1.963, 9.809], [6.599, 3.22, 7.771], [0.977, 0.293, 7.686], [2.572, 4.368, 7.904], [7.356, 1.803, 11.396], [10.465, 0.169, 8.999], [9.612, 5.2, 10.386], [5.968, 8.916, 12.094], [10.41, 6.859, 5.082], [2.288, 7.092, 13.441], [3.802, 6.824, 6.259], [7.639, 2.285, 9.894], [9.294, 2.764, 6.148], [8.284, 4.747, 9.551], [5.089, 1.95, 5.876], [5.104, 8.456, 10.794], [3.005, 4.189, 9.442], [7.906, 3.385, 8.749], [0.056, 2.147, 12.488], [3.947, 0.714, 7.777], [3.941, 7.546, 11.545], [9.305, 6.053, 7.299], [0.131, 1.606, 9.744], [6.349, 5.993, 7.254], [0.158, 4.01, 10.618], [3.647, 3.089, 10.548], [7.565, 9.588, 8.748], [6.233, 4.165, 5.317], [9.77, 6.581, 14.245], [6.339, 5.727, 5.647], [6.504, 0.295, 8.522], [4.926, 0.572, 9.053], [9.243, 9.407, 14.286], [2.498, 0.951, 5.632], [7.126, 8.416, 7.729], [6.422, 2.822, 6.184], [9.533, 4.225, 5.422], [9.158, 5.87, 11.761], [5.617, 7.372, 9.61], [4.484, 4.053, 11.484], [4.556, 9.758, 9.967], [5.906, 7.376, 7.959], [8.691, 2.367, 17.868], [9.606, 4.859, 16.059], [5.121, 0.025, 15.736], [8.822, 6.903, 21.489], [6.245, 6.1, 15.404], [1.819, 8.158, 19.905], [2.328, 7.736, 16.396], [1.822, 0.183, 20.1], [3.571, 9.57, 20.389], [5.321, 8.158, 19.907], [1.08, 7.154, 14.957], [0.075, 5.754, 21.913], [3.571, 2.947, 21.86], [8.822, 5.431, 20.103], [0.072, 8.193, 21.862], [5.32, 2.907, 19.904], [7.068, 2.946, 21.859], [7.071, 8.196, 21.864], [3.573, 0.506, 21.913], [2.06, 2.912, 15.83], [6.72, 1.698, 17.441], [7.844, 9.092, 10.304], [3.572, 4.318, 20.389], [0.072, 9.568, 20.391], [7.656, 3.018, 12.422], [10.404, 8.804, 15.289], [0.072, 2.945, 21.858], [7.071, 0.506, 21.918], [1.822, 2.908, 19.904], [7.018, 9.485, 18.118], [10.343, 4.117, 17.99], [3.572, 5.756, 21.916], [2.257, 10.477, 15.812], [8.821, 8.158, 19.907], [5.324, 0.182, 20.099], [0.362, 10.464, 16.731], [8.059, 5.995, 16.307], [5.32, 5.432, 20.1], [4.027, 1.892, 17.423], [7.071, 9.568, 20.393], [4.827, 6.411, 13.867], [1.823, 6.903, 21.487], [5.408, 3.358, 17.764], [3.996, 1.329, 13.667], [5.539, 0.115, 13.459], [8.821, 0.182, 20.104], [3.657, 9.529, 18.2], [5.322, 1.653, 21.487], [0.152, 9.23, 18.164], [8.821, 1.654, 21.489], [5.321, 6.903, 21.489], [7.07, 5.757, 21.913], [9.833, 0.427, 14.37], [3.428, 1.52, 15.57], [8.928, 0.516, 16.894], [0.072, 0.506, 21.914], [1.823, 1.655, 21.487], [3.489, 4.264, 18.244], [0.48, 1.629, 17.83], [3.923, 8.925, 16.393], [7.07, 4.319, 20.388], [8.951, 2.933, 15.938], [0.073, 4.319, 20.388], [5.394, 4.451, 16.069], [5.28, 7.486, 16.393], [7.275, 3.973, 18.281], [7.08, 10.411, 16.436], [1.824, 5.433, 20.097], [8.883, 2.183, 13.869], [3.568, 8.197, 21.859], [8.821, 2.907, 19.905], [1.71, 3.235, 17.75], [5.986, 4.357, 12.541], [8.697, 8.415, 18.123], [3.994, 5.707, 10.698], [4.959, 0.449, 18.278], [3.386, 5.675, 16.499], [1.719, 8.146, 18.152], [1.001, 5.494, 16.024], [7.146, 1.09, 14.339], [7.244, 7.838, 12.94], [1.869, 0.668, 12.902], [7.772, 9.057, 14.884], [2.26, 2.373, 11.121]]}, "structure_after_r2SCAN": {"cell_angstrom": [10.5, 10.5, 27.0], "elements": "Si O O O O O O O O O Si Si O Si O O O O O Si O O Si Si Si O O Si O O O O O Si Si Si Si O O O Si O Si O O Si O Si O O O O O O O Si Si O O Si O Si Si O O Si O O O O O Si Hf Hf O Hf Hf O O O Hf O Hf O O O O O O O O O O O Hf Hf O O O O O O O O O O O Hf O O O Hf O Hf Hf O Hf O O Hf O Hf Hf O O Hf O O Hf O O Hf Hf O Hf O O O Hf O Hf O O Hf Li Li Li Li Na Li O O Li Na O O", "tags": "010010000000111110100001100110100011110101010110101010110010011000011110111212122212222222211122112221121221121212111212122211122111212111121221111111111111", "positions_angstrom": [[1.001, 0.464, 6.08], [10.518, 9.673, 10.366], [0.733, 9.462, 5.453], [10.414, 1.648, 5.738], [4.03, 8.686, 13.832], [9.079, 9.995, 8.417], [3.467, 5.588, 7.292], [7.79, 6.24, 5.092], [2.524, 7.428, 5.467], [0.857, 7.606, 7.405], [3.625, 1.691, 6.543], [9.263, 5.832, 5.674], [8.583, 0.582, 11.647], [3.804, 7.235, 13.124], [6.028, 0.857, 11.602], [9.346, 4.032, 13.935], [7.254, 5.692, 13.458], [1.061, 4.887, 7.641], [9.262, 8.714, 12.538], [0.24, 6.236, 8.034], [2.949, 3.075, 7.03], [9.174, 3.035, 7.771], [0.988, 7.881, 5.802], [8.837, 5.422, 13.291], [0.606, 2.474, 11.004], [4.939, 6.402, 5.144], [7.831, 2.153, 5.714], [9.084, 9.601, 11.186], [10.448, 6.341, 9.604], [4.55, 7.909, 7.224], [4.542, 1.899, 9.816], [6.599, 3.22, 7.771], [0.977, 0.293, 7.686], [2.572, 4.368, 7.904], [7.358, 1.677, 11.338], [10.471, 0.146, 8.989], [9.618, 5.163, 10.368], [5.982, 8.723, 12.022], [10.41, 6.859, 5.082], [2.252, 6.765, 13.274], [3.802, 6.824, 6.259], [7.673, 2.256, 9.871], [9.294, 2.764, 6.148], [8.274, 4.749, 9.534], [5.089, 1.95, 5.876], [5.081, 8.331, 10.74], [3.019, 4.157, 9.43], [7.906, 3.385, 8.749], [0.059, 2.066, 12.442], [3.947, 0.714, 7.777], [3.924, 7.388, 11.44], [9.305, 6.053, 7.299], [0.121, 1.58, 9.715], [6.349, 5.993, 7.254], [0.157, 3.966, 10.574], [3.63, 3.029, 10.538], [7.565, 9.588, 8.748], [6.233, 4.165, 5.317], [9.674, 6.412, 14.224], [6.339, 5.727, 5.647], [6.504, 0.295, 8.522], [4.92, 0.518, 9.062], [9.298, 9.191, 14.134], [2.498, 0.951, 5.632], [7.126, 8.416, 7.729], [6.422, 2.822, 6.184], [9.533, 4.225, 5.422], [9.151, 5.77, 11.758], [5.634, 7.277, 9.578], [4.48, 3.974, 11.472], [4.553, 9.649, 9.909], [5.906, 7.376, 7.959], [8.704, 1.976, 17.726], [9.571, 4.58, 16.023], [5.148, -0.277, 15.551], [8.849, 6.489, 21.323], [6.215, 5.782, 15.306], [1.845, 7.743, 19.739], [2.328, 7.429, 16.208], [1.849, -0.232, 19.934], [3.598, 9.155, 20.222], [5.348, 7.743, 19.741], [1.06, 6.852, 14.803], [0.101, 5.339, 21.747], [3.598, 2.532, 21.694], [8.848, 5.016, 19.937], [0.098, 7.779, 21.696], [5.346, 2.493, 19.737], [7.094, 2.531, 21.693], [7.098, 7.782, 21.698], [3.599, 0.092, 21.747], [2.058, 2.609, 15.687], [6.734, 1.307, 17.32], [7.861, 9.015, 10.258], [3.598, 3.904, 20.222], [0.098, 9.154, 20.225], [7.594, 2.86, 12.407], [10.485, 8.589, 15.095], [0.099, 2.531, 21.692], [7.097, 0.092, 21.752], [1.849, 2.494, 19.738], [7.066, 9.081, 17.952], [10.369, 3.787, 17.873], [3.599, 5.341, 21.75], [2.274, 10.206, 15.661], [8.847, 7.743, 19.741], [5.35, -0.232, 19.933], [0.399, 10.127, 16.612], [8.009, 5.712, 16.241], [5.347, 5.018, 19.934], [4.043, 1.53, 17.259], [7.098, 9.154, 20.227], [4.79, 6.127, 13.734], [1.85, 6.488, 21.321], [5.43, 2.99, 17.616], [3.973, 1.049, 13.487], [5.546, -0.113, 13.339], [8.847, -0.233, 19.938], [3.662, 9.175, 18.02], [5.349, 1.239, 21.321], [0.18, 8.848, 17.995], [8.848, 1.24, 21.322], [5.348, 6.489, 21.323], [7.096, 5.342, 21.747], [9.86, 0.218, 14.193], [3.436, 1.243, 15.405], [8.954, 0.154, 16.699], [0.099, 0.092, 21.748], [1.849, 1.241, 21.321], [3.516, 3.894, 18.08], [0.468, 1.3, 17.688], [3.912, 8.626, 16.196], [7.097, 3.905, 20.222], [8.966, 2.639, 15.826], [0.099, 3.905, 20.222], [5.388, 4.108, 15.926], [5.275, 7.195, 16.24], [7.308, 3.589, 18.105], [7.094, 10.045, 16.311], [1.851, 5.019, 19.931], [8.866, 1.968, 13.799], [3.594, 7.782, 21.693], [8.847, 2.493, 19.739], [1.723, 2.889, 17.614], [5.97, 4.233, 12.533], [8.705, 7.955, 17.951], [4.004, 5.591, 10.651], [4.961, 0.096, 18.139], [3.356, 5.331, 16.339], [1.801, 7.837, 17.986], [0.96, 5.201, 15.877], [7.146, 0.848, 14.206], [7.252, 7.652, 12.926], [1.746, 0.498, 12.86], [7.82, 8.801, 14.688], [2.246, 2.326, 11.081]]}, "run_times": ["melt and quench of 2 cells with the learned potential PET-MAD, 64 runs (156 atoms): 2,222 to 4,991 s each on 4 vCPUs (AMD EPYC, Intel Xeon).", "r²SCAN relaxation, 127 runs (156 atoms): 95 to 758 s each on 16 vCPUs (AMD EPYC, Intel Xeon).", "HSE06 single point, 4 runs (156 atoms): 324 to 595 s each on 16 vCPUs (AMD EPYC, Intel Xeon)."]}